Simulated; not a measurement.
{"formula": "MnWO3", "space_group": "R-3", "property": "phonon spectrum", "method": {"name": "harmonic phonons by finite displacements in r²SCAN+U", "program": "Our DFT code for the forces and phonopy 4.13 for the interpolation, with our own scripts for the force constants and sums", "known_error": "In our tests of r²SCAN, 11 of 136 crystals with a measured structure had an imaginary mode, and in 7 crystals whose lowest mode was at 20i to 73i cm⁻¹, VASP's lay within 9 cm⁻¹ of it."}, "notes": ["The LO–TO splitting is from Born charges and ε∞ found by perturbation theory in our DFT code with PBEsol+U, on the crystal as relaxed in PBEsol+U, with a U of 3.9 eV on Mn and 6.2 eV on W, so the longitudinal modes and the highest frequency are less sure than the rest.", "The zone's boundary is listed only where a wave doubles the cell.", "The forces are those of its calculated ferrimagnetic order at 0 K.", "A negative frequency is an imaginary one.", "Wavevectors q are in the reciprocal axes of the conventional cell.", "The values leave out spin–orbit coupling.", "The remaining notes are on the crystal's structure and ground state.", "The gap in r²SCAN+U may be too narrow, but a U on Mo or W can also open a gap in a crystal that is really a metal.", "The magnetic orders were compared without spin–orbit coupling, which is strong on W, and can change which is lowest.", "r²SCAN+U can choose the wrong magnetic order, or give one to a crystal that really has none."], "caution": "Some of these results are doubtful; see the notes after them.", "values": {"has_imaginary_modes": true, "most_imaginary_frequency_cm-1": -207, "most_imaginary_at": "q = (1/3, 1/3, 0)", "highest_frequency_cm-1": 677, "optical_frequencies_at_gamma_cm-1": [132, 162, 162, 170, 170, 172, 172, 176, 196, 253, 253, 285, 285, 319, 350, 350, 376, 384, 384, 454, 454, 462, 503, 562, 562, 580, 677], "frequencies_at_zone_boundary_cm-1": {"q = (0, 0, 3/2)": [46, 46, 120, 122, 133, 133, 158, 166, 166, 189, 189, 235, 266, 266, 274, 274, 328, 365, 365, 373, 390, 390, 459, 459, 479, 543, 543, 579, 646, 673], "q = (0, 1/2, 1)": [51, 85, 101, 103, 126, 135, 139, 157, 177, 178, 192, 200, 217, 247, 263, 297, 325, 335, 335, 350, 412, 432, 490, 496, 529, 540, 572, 609, 621, 632], "q = (1/2, 0, 1/2)": [66, 78, 90, 100, 129, 132, 145, 166, 174, 193, 195, 199, 230, 237, 281, 296, 303, 313, 342, 351, 399, 436, 490, 497, 520, 529, 599, 605, 625, 635]}, "dispersion_cm-1": {"(ζ, 0, 0)": {"ζ = 0": [0, 0, 0, 132, 162, 162, 170, 172, 172, 176, 184, 196, 253, 285, 285, 294, 319, 350, 350, 376, 384, 411, 454, 462, 503, 562, 562, 580, 627, 677], "ζ = 3/4*": [57, 77, 94, 116, 126, 142, 152, 158, 168, 198, 209, 218, 241, 245, 281, 300, 317, 324, 345, 375, 400, 436, 447, 482, 517, 533, 560, 590, 629, 659], "ζ = 3/2": [51, 85, 101, 103, 126, 135, 139, 157, 177, 178, 192, 200, 217, 247, 263, 297, 325, 335, 335, 350, 412, 432, 490, 496, 529, 540, 572, 609, 621, 632]}, "(ζ, ζ, 0)": {"ζ = 0": [0, 0, 0, 132, 162, 162, 170, 172, 172, 176, 184, 196, 253, 285, 285, 294, 319, 350, 350, 376, 384, 411, 454, 462, 503, 562, 562, 580, 627, 677], "ζ = 1/3": [-207, 87, 93, 107, 107, 120, 146, 152, 168, 185, 199, 215, 222, 266, 269, 299, 309, 325, 331, 388, 399, 424, 497, 505, 515, 532, 604, 611, 618, 624], "ζ = 1/2": [51, 85, 101, 103, 126, 135, 139, 157, 177, 178, 192, 200, 217, 247, 263, 297, 325, 335, 335, 350, 412, 432, 490, 496, 529, 540, 572, 609, 621, 632]}, "(0, 0, ζ)": {"ζ = 0": [0, 0, 0, 132, 162, 162, 170, 170, 172, 172, 176, 250, 253, 253, 285, 285, 350, 350, 350, 376, 384, 384, 454, 454, 462, 562, 562, 580, 640, 677], "ζ = 3/4*": [39, 39, 84, 127, 127, 129, 165, 165, 166, 200, 200, 243, 257, 257, 282, 282, 337, 357, 357, 376, 388, 388, 455, 455, 471, 553, 553, 579, 642, 675], "ζ = 3/2": [46, 46, 120, 122, 133, 133, 158, 166, 166, 189, 189, 235, 266, 266, 274, 274, 328, 365, 365, 373, 390, 390, 459, 459, 479, 543, 543, 579, 646, 673]}}, "density_of_states": {"bin_width_cm-1": 40, "percent_of_modes": [1, 4, 8, 11, 10, 9, 6, 8, 7, 5, 4, 3, 6, 5, 4, 7, 2], "percent_imaginary": 0.6}, "mean_frequency_cm-1": null, "zero_point_energy_meV_per_atom": null, "vibrational_entropy_J_per_K_mol_atoms": null, "isochoric_heat_capacity_J_per_K_mol_atoms": null}, "structure": {"cell": {"a": 5.274, "c": 14.649}, "sites": [["Mn", "6c", 0, 0, 0.1366], ["W", "6c", 0, 0, 0.3445], ["O", "18f", 0.015, 0.3105, 0.2543]], "relaxed_in": "r²SCAN+U (U = 1.7 eV on Mn and 3 eV on W)", "starting_structure": "a calculated one from the Open Quantum Materials Database"}, "ground_state": {"method": "r²SCAN+U", "program": "our DFT code", "energy_above_hull_meV_per_atom": 140, "magnetic_order": "ferrimagnetic"}, "notes_on_the_results": {"notes": ["The force constants are from frozen waves at 4 distinct wavevectors, on a superlattice that is at least 10 Å across. One more wave was calculated, where the interpolation was imaginary.", "There are imaginary modes at 1 of the 5 wavevectors that were calculated. The lowest calculated mode is 207i cm⁻¹ at q = (1/3, 1/3, 0). It has 89% of its kinetic energy on O, and moves the atoms mostly perpendicular to c. O moves furthest. So the crystal would distort at 0 K, unless zero-point motion prevents it. Heat can make such a structure stable, which harmonic phonons can't show.", "The optical frequencies at Γ are without the shift of the longitudinal modes, which takes none above the highest.", "The sums over the modes don't count as values, since they need every mode to be real. With every imaginary mode, which is 0.6% of all, taken as a real one of the same size, the sums over the zone give a mean frequency of 312 cm⁻¹, a zero-point energy of 58.0 meV per atom, and at 298 K an entropy of 22.5 and a heat capacity of 20.1 J/(K·mol of atoms).", "The dispersion's lines are in the reciprocal axes of the conventional cell, and run from Γ up to the wave that doubles the primitive cell. A point with * is interpolated, which is least sure for the lowest branches, and can make a real mode imaginary. At ζ = 0 the longitudinal modes have their shift for that direction. Here the interpolation may well make the lowest modes too soft.", "The remaining notes are on the crystal's structure and ground state.", "The lowest calculated mixture of competing phases rests on the fitted energy of W, with which that metal's compounds are usually off by 0.1 eV for each of its atoms, and seldom by over 0.3. Alloys and other metal-rich compounds of W are left out in r²SCAN+U, and one of them might lower the mixture.", "A U works against bonds between atoms of Mo or W, and favours moments in their place. In this crystal, atoms of Mo or W have moments, and their polyhedra share edges or faces. Not all such neighbours really bond. But if these do, their moments, their couplings and the gap may be false, and a form with shorter bonds may be more stable. An oxide may also seem much more stable than it is: of 36 with such moments, the U lowered the energy above the hull in 28, and by over 100 meV per atom in 11."]}, "run_times": {"this_property": ["Our DFT code, r²SCAN+U single point, 2 runs (10 atoms, spin-polarised): 20 s (6×6×6 k-mesh) and 36 s (240 k-points) on 4 vCPUs (AMD EPYC).", "Our DFT code, r²SCAN+U single point, 77 runs (spin-polarised): from 19 s (10 atoms, 6×6×6 k-mesh) to 1.9 min (30 atoms, 80 k-points) on 16 vCPUs, summing to 71 min.", "Our DFT code, PBEsol+U single point, 5 runs (10 atoms, spin-polarised): from 5 s (50 k-points, light settings) to 14 s (7×7×7 k-mesh) on 4 vCPUs (AMD EPYC), summing to 40 s.", "Our DFT code, PBEsol+U search for the lowest filling of the orbitals, 2 runs (10 atoms, 25 k-points, spin-polarised, light settings): 3 to 17 s each on 4 vCPUs (AMD EPYC).", "Our DFT code, PBEsol+U relaxation (10 atoms, 98 k-points, spin-polarised, 6 steps): 15 s on 4 vCPUs (AMD EPYC).", "Our DFT code, PBEsol+U single point with band energies (10 atoms, 7×7×7 k-mesh, bands at 92 k-points, spin-polarised): 9 s on 16 vCPUs (AMD EPYC).", "Our DFT code, PBEsol+U single point with band energies, 2 runs (10 atoms, 7×7×7 k-mesh, spin-polarised): 15 s (bands at 18 k-points) and 15 s (bands at 15 k-points) on 4 vCPUs (AMD EPYC).", "Our DFT code, PBEsol+U DFPT permittivity and Born charges with their ground state (10 atoms, 5×5×5 k-mesh, 6×6×6 k-mesh for the field's response in a reduced basis, 8×8×8 k-mesh for the sum of the electric susceptibility, spin-polarised): 2.5 min on 16 vCPUs (AMD EPYC).", "phonopy, phonon spectrum and thermal properties from given force constants (10 atoms): 7 s on 4 vCPUs (AMD EPYC).", "phonopy, phonon density of states from given force constants (10 atoms): 4 s on 4 vCPUs (AMD EPYC).", "phonopy, phonon dispersion from given force constants (10 atoms): 3 s on 4 vCPUs (AMD EPYC).", "Together these used 20 vCPU-hours."]}}